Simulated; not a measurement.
{"fragment": "SiCl2OH", "formula": "SiHOCl2", "face": "hexagonal MoSi₂(10-11)", "about": "Part of a network of reactions for the thermal atomic layer deposition of MoSi2 on itself. The slab was cut from the crystal at rev-vdW-DF2's lattice (a = 4.612, c = 6.600 Å), and is 6.8 Å thick, with its lowest 45% of atoms held and Si outermost. In rev-vdW-DF2 it had the lowest surface energy, by only 0.7%, of 24 endings of 6 low-index faces that aren't polar, each in its smallest cell, at chemical potentials midway between those of the film's equilibria with its two neighbouring solids. In rev-vdW-DF2's tests of this slab with Cl, CO and an adatom, a finer k-mesh than the energies' moved an energy of adsorption by up to 0.02 eV (1.5%), a wider cell (where the site was the same) by 0.02 eV (1.3%), and more held layers by 0.03 eV (2.0%), where the percentages are of those energies' mean size. The solid MoSi2 of a cycle's reactions is the usual form, against which this one's static energy is +0.028 eV an atom in rev-vdW-DF2. The film is taken to be this form of the crystal, though it may grow in another, or be amorphous.", "method": "Plane-wave PAW DFT. rev-vdW-DF2 made the structures and vibrations, from starts that learned potentials proposed, and r²SCAN+rVV10, optB88-vdW and RPBE are single points on those structures. optB88-vdW is close kin to rev-vdW-DF2, so their agreement shows little, and RPBE has no dispersion, so it binds large fragments too weakly. A star marks what is adsorbed. Each fragment is alone in its cell on a clean face, where a film that grows is crowded and rough. Energies are electronic, with no zero-point energy unless they say so. The slab is Mo18Si42, with its lowest 27 atoms held, in a cell of 1.07 nm² by 22.5 Å, with a dipole correction. Its k-mesh is 2×2 shifted for structures and 3×3 for energies, which are extrapolated from a Gaussian smearing of 0.2 eV. Each energy had a search for lower electronic states. rev-vdW-DF2's also tested for a magnet, and the other methods have spin only where it found one. Free molecules and solids were relaxed in rev-vdW-DF2 too, in cells and meshes of their own, and each method has one cutoff for them and the slab. Atoms count as bonded within 1.22 times the sum of their covalent radii plus 0.1 Å, and hollows of different stacking aren't told apart. Wavenumbers are with the slab held still, so by the reduced mass the stretch of a bond to one of its atoms is too low, by up to about half where that atom is much the lighter.", "search": "The learned potential PET-MAD relaxed 112 starts, which were made by docking it at random sites. It then tried 64 changes to the lowest. Another learned potential relaxed 144 more starts. DFT relaxed 2 of the proposed structures.", "known_errors": ["Against 9 binding energies of H, O and small molecules on Ru, Rh and Ir, derived from measurements, the mean absolute error was 0.33 eV (29% of the mean size) in rev-vdW-DF2, 0.49 (43%) in r²SCAN+rVV10, 0.33 (29%) in optB88-vdW and 0.29 (25%) in RPBE. In rev-vdW-DF2, all of them were too strong. RPBE's error is mostly that of NH₃ and two alkanes, which it binds too weakly or not at all. In rev-vdW-DF2, 7 differences between them of over 0.2 eV (0.61 on average) were 25% off, and 100% had the right sign. So rev-vdW-DF2 missed our pass mark (0.2 eV and 25%, with differences under 50% off and 85% right in sign). Trends between faces are barely tested. No measured case had a halogen, a precursor or a large ligand, or was on Mo or a compound.", "A random 75 early fragments were searched again, about three times as hard and from another seed. In rev-vdW-DF2 that found a state over 0.1 eV lower (3% of a mean formation energy) in 6 of them, by at most 0.8 eV. The larger ones among them had had about 50 to 65 starts on PET-MAD, where later ones have 112."], "first_starts_that_became_something_else_on_PET-MAD": {"SiClOH* + Cl*": 30, "SiOH* + 2 Cl*": 1, "SiCl2* + OH*": 1}, "formation_energy_eV": {"reaction": "H2O(g) + SiH4(g) + 2 HCl(g) → SiCl2OH* + 3.5 H2(g)", "rev-vdW-DF2": -3.64, "r²SCAN+rVV10": -3.83, "optB88-vdW": -3.68, "RPBE": -2.32, "range": "1.51 eV, 45% of their mean size (0.19 eV without RPBE)", "signs": "agree"}, "in_rev-vdW-DF2": {"bonded": "O to 1 Si; Si to 1 Mo and 1 Si", "bonds_to_the_slab_Å": {"O1–Si(s)": [1.87], "Si3–Mo(s)": [2.48], "Si3–Si(s)": [2.76]}, "own_bonds_Å": {"O1–H2": 0.98, "O1–Si3": 1.85, "Si3–Cl4": 2.12, "Si3–Cl5": 2.09}, "bader_charge_e": -0.58, "bader_charges_e": {"O1": -1.45, "H2": 0.59, "Si3": 1.76, "Cl4": -0.74, "Cl5": -0.74}, "work_function_eV": {"clean": 5.07, "with_it": 5.06}, "d_band_centre_of_the_bonded_atoms_when_clean_eV": -0.1, "largest_move_of_a_slab_atom_Å": 0.15, "poses_and_their_eV_above_it_on_the_structures_mesh": [["O to 1 Si; Si to 1 Mo and 1 Si", 0.0], ["O to 1 Si; Si to 1 Mo", 0.32]], "structure_Å": "O1 0.00 0.00 1.28; H2 0.53 -0.52 1.93; Si3 -1.84 -0.14 1.25; Cl4 -1.91 -2.03 2.21; Cl5 -2.39 1.09 2.84; Si(s) 0.25 -0.33 -0.54; Mo(s) -2.22 0.37 -1.15"}, "run_times": ["a search for a fragment's poses with the learned potential PET-MAD (65 atoms): 385 s on 16 vCPUs (Intel Xeon).", "relaxations with a learned potential, and not DFT (65 atoms): 17 s on one shared H100.", "rev-vdW-DF2 relaxation of a slab, 3 runs (60 to 65 atoms): 35 to 100 s each on 16 vCPUs (Intel Xeon).", "rev-vdW-DF2 single point on a slab, with a search for lower electronic states, 3 runs (60 to 65 atoms): 17 to 202 s each on 16 vCPUs (AMD EPYC, Intel Xeon).", "r²SCAN+rVV10 single point on a slab, with a search for lower electronic states, 2 runs (60 to 65 atoms): 61 to 72 s each on 16 vCPUs (AMD EPYC).", "optB88-vdW single point on a slab, with a search for lower electronic states, 2 runs (60 to 65 atoms): 38 to 101 s each on 16 vCPUs (AMD EPYC, Intel Xeon).", "RPBE single point on a slab, with a search for lower electronic states, 2 runs (60 to 65 atoms): 34 to 35 s each on 16 vCPUs (Intel Xeon).", "rev-vdW-DF2 force constants of an adsorbate by finite differences in the DFT code (65 atoms): 333 s on 16 vCPUs (AMD EPYC)."]}